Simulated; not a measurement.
{"formula": "Ba2CuTi2F14", "space_group": "C2/c", "property": "electric field gradients and quadrupole couplings", "method": {"name": "r²SCAN+U (U = 3 eV on Cu and 1.4 eV on Ti)", "program": "dft", "known_error": "In our tests on 74 crystals, none a known magnet or with a U, 83 quadrupole couplings lay typically 10% from the measured ones, but small ones can be far off, and in four salts with nearly degenerate d orbitals Fe's Mössbauer splittings were mostly 1.6 to 3 times too large."}, "notes": ["The gradients are for atoms at rest. Vzz is the tensor's principal value of largest size. A coupling is the size of eQVzz/h, for the isotope's tabulated quadrupole moment Q (Stone, IAEA, INDC(NDS)-0833, 2021). A site's number counts its element's sites in the structure's order.", "The gradients are those of the magnetic state, whose order, uneven filling of the orbitals or slight distortion can give a site a gradient or an asymmetry that the structure's symmetry forbids. Where it makes a site's atoms differ, the largest is given. An NQR line leaves out the hyperfine field of that order, which would split it.", "The remaining notes are on the crystal's structure and ground state.", "In our tests on five chlorides and bromides, the gap in r²SCAN with a U was up to 1.5 eV too narrow. We have tested no fluoride, whose gap may be several eV too narrow.", "r²SCAN+U can choose the wrong magnetic order, or give one to a crystal that really has none."], "caution": "The crystal's structure or ground state is in some doubt; see the notes after the results.", "values": {"sites": {"Ba": {"Vzz_1e21_V_per_m2": -6.35, "asymmetry": 0.6, "isotope": "137Ba", "quadrupole_coupling_size_MHz": 36.2, "highest_NQR_line_MHz": 19.2}, "Cu": {"Vzz_1e21_V_per_m2": 16.7, "asymmetry": 0.79, "Vzz_axis": "towards a neighbouring F", "isotope": "63Cu", "quadrupole_coupling_size_MHz": 88.7, "highest_NQR_line_MHz": 48.8}, "Ti": {"Vzz_1e21_V_per_m2": 3.17, "asymmetry": 0.77, "isotope": "49Ti", "quadrupole_coupling_size_MHz": 19.0, "highest_NQR_line_MHz": 3.81}, "F1": {"Vzz_1e21_V_per_m2": 5.12, "asymmetry": 0.1}, "F2": {"Vzz_1e21_V_per_m2": 10.7, "asymmetry": 0.24}, "F3": {"Vzz_1e21_V_per_m2": 7.54, "asymmetry": 0.68}, "F4": {"Vzz_1e21_V_per_m2": 3.73, "asymmetry": 0.46}, "F5": {"Vzz_1e21_V_per_m2": 4.63, "asymmetry": 0.59}, "F6": {"Vzz_1e21_V_per_m2": 5.35, "asymmetry": 0.61}, "F7": {"Vzz_1e21_V_per_m2": 4.38, "asymmetry": 0.2}}}, "structure": {"cell": {"a": 14.078, "b": 5.205, "c": 15.078, "beta": 92.63}, "sites": [["Ba", "8f", 0.1841, 0.4527, 0.1165], ["Cu", "4a", 0, 0, 0], ["Ti", "8f", 0.118, 0.4897, 0.3706], ["F", "8f", -0.0053, 0.4467, 0.8387], ["F", "8f", 0.0702, 0.0603, 0.103], ["F", "8f", 0.077, 0.3262, 0.4773], ["F", "8f", 0.1377, 0.1996, 0.307], ["F", "8f", 0.1277, 0.202, 0.94], ["F", "8f", 0.1778, 0.3269, 0.7817], ["F", "8f", 0.2416, 0.4361, 0.4277]], "relaxed_in": "r²SCAN+U (U = 3 eV on Cu and 1.4 eV on Ti)", "starting_structure": "a calculated one from the Materials Project"}, "ground_state": {"method": "r²SCAN+U", "program": "dft", "energy_above_hull_meV_per_atom": 56, "magnetic_order": "ferromagnetic", "kind_of_order_is_decided_in_this_method": false}, "notes_on_the_results": {"notes": ["By Löwdin's projections, Cu's d orbitals hold 9.16 electrons, and dxy + dx²−y² − (dxz + dyz)/2 − dz² is +0.73, with z along the axis of Vzz. These counts move charge from anions to cations, so they compare only between sites with like neighbours, and to about 0.03 electron. A positive imbalance makes Vzz more positive, but uneven p orbitals, which aren't counted, often outweigh it.", "The remaining notes are on the crystal's structure and ground state.", "The magnetic order is undecided, since the lowest states are too close to rank with confidence.", "The electrons with a U may settle in several states, and this is the lowest that a search found in this cell."]}, "run_times": {"this_property": ["r²SCAN+U single point with electric field gradients (38 atoms, 80 k-points, spin-polarised): 84 s on 16 vCPUs (AMD EPYC).", "r²SCAN+U single point (38 atoms, 80 k-points, spin-polarised): 1.9 min on 16 vCPUs (AMD EPYC).", "Together these used 54 vCPU-minutes."]}}